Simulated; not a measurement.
{"formula": "Li6PS5I", "space_group": "Cc", "property": "vacancy", "of": {"defect": "I vacancy", "charge": 0}, "method": {"name": "r²SCAN supercell, relaxed in a fixed cell", "program": "dft", "known_error": "In 25 pure metals the vacancy's energy was 0.3 eV from the measured one on average and up to 1.1 eV off, and five vacancies other than O's in compounds with a gap were 0.2 to 1.1 eV too low; no alloy or metallic compound was checked, and of magnetic compounds only two oxides, whose O vacancies were 0.3 and 0.9 eV too high."}, "notes": ["It is in a supercell of 78 atoms that repeats every 12.3 Å.", "In the compound the chemical potential of I is at most its element's, and wherever it is lower, the vacancy costs less by as much.", "This functional tends to spread electrons that may really be localised, with a distortion and a deep level, and no starting structure was made to localise a single one.", "Only the neutral defect was calculated, though in a crystal with a gap a charged one may cost less.", "The values leave out spin–orbit coupling.", "The remaining notes are on the crystal's structure and ground state.", "The gap in r²SCAN is typically 20 to 30% too narrow, by our tests."], "caution": "Some of these results are doubtful; see the notes after them.", "structure": {"cell": {"a": 12.497, "b": 7.227, "c": 12.294, "beta": 109.38}, "sites": [["Li", "4a", 0.0223, -0.0108, 0.001], ["Li", "4a", 0, 0.4906, 0.5], ["Li", "4a", 0.194, 0.0618, 0.2673], ["Li", "4a", 0.1922, 0.4533, 0.2646], ["Li", "4a", 0.2048, 0.3162, 0.0106], ["Li", "4a", 0.4194, 0.2504, 0.6729], ["P", "4a", 0.4572, 0.2546, 0.2397], ["S", "4a", 0.0841, 0.2554, 0.1168], ["S", "4a", 0.1314, 0.2433, 0.8025], ["S", "4a", 0.3973, 0.0197, 0.2933], ["S", "4a", 0.3981, 0.4864, 0.2972], ["S", "4a", 0.405, 0.2591, 0.063], ["I", "4a", 0.2015, 0.266, 0.4827]], "relaxed_in": "r²SCAN", "starting_structure": "a calculated one from the Materials Project"}, "values": {"formation_energy_with_its_atom_put_in_its_element_eV": 2.7, "the_same_with_no_atom_moved_eV": 3.53, "element_as": "solid I₂ (space group Cmce)", "change_of_net_moment_muB": null}, "ground_state": {"method": "r²SCAN", "program": "dft", "energy_above_hull_meV_per_atom": 0, "magnetic_order": "none"}, "notes_on_the_results": {"notes": ["Relaxing moves the nearest atoms: 6 Li by 0.38 to 0.85 Å outwards. The distances that shorten by 0.4 Å or more, to under 3.6 Å, are 2 I–Li from 4.24 to 3.32 Å and 2 Li–Li from 4.04 to 3.55 Å.", "It has no moment in this cell, where both spins share an odd number of electrons equally, though a lone vacancy would have at least one unpaired. The crystal's gap in r²SCAN is 2.72 eV, and the vacancy leaves 1.0 electrons in the conduction band or near it. Electrons or holes crowd the band of so small a cell, and an estimate of that, 0.26 eV, has been taken off the energy. Even so, the vacancy's energy can lie 0.5 eV from a lone one's.", "A learned potential (PET-OMat) gave DFT its first guess, and found no other low minimum by pushing the atoms around this vacancy. From the undistorted crystal, DFT reached the same energy.", "The remaining notes are on the crystal's structure and ground state.", "The competing phase LiI in space group P6_3mc has its ions in tetrahedra, and isn't the usual form, which is rock salt.", "Learned potentials relaxed some other structures of this formula and put them higher, and DFT didn't calculate them, so one may still be lower."]}, "run_times": {"this_property": ["The learned potential PET-OMat, relaxations of a supercell with a vacancy (77 atoms, 1 defect position): 92 s on 16 vCPUs (AMD EPYC).", "r²SCAN relaxation in a fixed cell, 3 runs (5 k-points): from 22 s (78 atoms, 5 steps) to 33 s (77 atoms, 9 steps) on 16 vCPUs (AMD EPYC), summing to 79 s.", "r²SCAN single point, 7 runs: from 15 s (26 atoms, 54 k-points) to 58 s (77 atoms, 5 k-points, spin-polarised) on 16 vCPUs (AMD EPYC), summing to 3.8 min.", "r²SCAN single point (26 atoms, 15 k-points): 14 s on 4 vCPUs (AMD EPYC).", "Together these used 1.8 vCPU-hours.", "Its runs, timed or not, include those on the perfect crystal, but not any shared ones behind its element's energy."]}}